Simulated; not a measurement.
{"title": "A matched pair for the selective deposition of Mo: MoO₂Cl₂, with SiMe₂(nBu)(NMe₂) as the inhibitor, on Mo(110) and on SiO₂", "precursor": "MoO₂Cl₂ [dichlorodioxomolybdenum]", "inhibitor": "SiMe₂(nBu)(NMe₂) [butyl(dimethylamino)dimethylsilane]", "co-reactant": "H₂ [hydrogen]", "series": ["Selective deposition: MoO₂Cl₂ [dichlorodioxomolybdenum], after each inhibitor, on two surfaces. The first is bare Mo(110), and the second is amorphous SiO₂ with 4.1 OH per nm²"], "method": "Plane-wave PAW DFT, on periodic slabs. Learned potentials quenched any glass and proposed the poses and paths, and r²SCAN+rVV10 refined the lowest, so it gives the structures, bond lengths and charges. The other functionals' energies are single points on those structures, with hybrids only where the slab has a gap. A lower pose or path may exist, and only a few sorts of first reaction were searched. On a layer those were up to three sorts at what is left of the surface, and one attack on the inhibitor.", "known_errors": "Such calculations failed our test of whether they predict a measured selectivity. A kinetic rule, which we fixed beforehand, turned their energies into a call of growth on one surface, on the other, or with no selectivity. It was right for 22 of 50 published cases (44%), where always saying “no selectivity” is right for 25. Of the 25 selective cases it got 6 and had 3 backwards, and it called 9 of the other 25 selective. Where all the functionals agreed it was right for 19 of 38. On 24 further cases it got 11, as does that same guess. This tests the slabs, the energies and that rule together, and says nothing of any one energy's accuracy. The simpler comparisons of rates that are given here weren't tested themselves, and neither they nor the methods' agreement should be read as a forecast of whether or where a film grows. Each surface is one small, ideal patch, which is taken to stay as it is. A rate is that of the most reactive site that was found, however scarce, so a face with few such sites can seem as reactive as one with many. Steps, grain boundaries, dirt, later reactions, the precursor's decomposition in the gas and the growth of nuclei are left out, so a ratio of first steps' rates isn't a film's selectivity. This method's transition states missed our check against measurements: r²SCAN+rVV10 put 18 of 19, mostly of small molecules on silicon and metals, lower against the gas than experiments do, and was off by 0.38 eV on average (76% of their mean size, or 3.7 decades in a rate at 250 °C), and rev-vdW-DF2 by 0.30 eV (59%). A second check judged r²SCAN+rVV10's mean errors by pass marks that we fixed beforehand. Its measurements are mostly of small molecules, and its desorptions mostly of weakly bound ones, near 200 K. The 55 free-energy barriers to desorption from metals were 22% off, mostly too high, which passes, but is no better than guessing one value for all (rev-vdW-DF2 was 30% off, mostly too low, and misses). Without Au and Ag r²SCAN+rVV10's error is 32%, which would miss. The 31 on bare oxides and graphite were 18% off, which passes (rev-vdW-DF2 was 29% off, and misses). The 20 prefactors of desorption were 1.5 decades off, mostly too high, which only just passes, but is no better than guessing one value for all. The 16 free-energy barriers to a first reaction on metals were 26% off, mostly too low, which misses (rev-vdW-DF2 was 26% off, mostly too low, and misses). The 14 free-energy barriers to a layer's decomposition on metals were 51% off, mostly too high, which misses, and is no better than guessing one value for all (rev-vdW-DF2 was 50% off, and misses). The worst was four times too high, in a perfect layer that left its fragments no free site, and 3 more layers gave no value. The 10 chances that a precursor reacts at a collision were 4.2 decades off, too high in 8, which misses, and is no better than guessing one value for all (rev-vdW-DF2 was 4.0 decades off, too high in 8, and misses). About half of those references are our estimates from the dose that saturates a face, whereas the calculation is for its best site. The 12 chances that H₂ or CH₄ reacts at a collision with a metal were 1.6 decades off, too high in 12, which passes (rev-vdW-DF2 was 1.0 decades off, too high in 10, and passes). The 43 full layers' densities were 27% off, which misses. On metals the outcome was right for 42 of 43 molecules that react on heating, and 18 of 27 that leave whole, which misses. Another 5 of its slowest cases hadn't ended. No rate was checked for a precursor of Mo, Ru or Hf, on a native oxide, or for any precursor on a layer. The SiO₂ slab isn't in its lowest form. The values here count from the slab as it was prepared, unless they say otherwise.", "definitions": "Energies are electronic ones, in eV, with no zero-point term. A binding energy, a top and a reaction energy count from the surface and the molecule apart, and are negative where they lie lower. A reaction's top is its highest saddle, or what stands in for one, and its products may lie higher still. Its barrier is that top above the whole molecule's bound state, as it's given. No barrier was searched between that state and the gas or a path's start, so the desorption barrier is taken as the binding's size. A reaction's values are those of the site where its path was followed, and its product may lie lower at another. A table of the fastest reaction's rates takes each method's own fastest at each temperature. But on a layer each reaction's way in from the gas was followed too, and gives the top where it's the harder step. A layer's loss counts from the intact layer, with any co-reactant apart. It's that of one of the better-held molecules, so a weaker one may go sooner, and the last ones later. A method that has no value for it is given r²SCAN+rVV10's in the fates. Those and the uptakes are a freshly dosed layer's, before any co-reactant. A star marks what is bound to the surface, and ·H a molecule or ligand that has taken up a hydrogen.", "rates": {"about": "Rates are by transition-state theory, from each named method's energies on r²SCAN+rVV10's structures, with a value for each temperature. The spread is the range of the methods' logarithms. rev-vdW-DF2 and optB88-vdW are close kin, so their agreement shows little. Gases are ideal, with their translation, rigid rotation, symmetry number and spin. Calculated vibrations are r²SCAN+rVV10's harmonic ones, of the whole molecule and of the surface's light atoms that it engages. A small imaginary one counts as real, and any under 50 cm⁻¹ is raised to that. Vibrations from the clean face are r²SCAN+rVV10's harmonic ones for the same sort of state without the inhibitor, so they leave out any entropy that crowding takes. Estimated vibrations come from a rule of ours, which turns a gas's rigid motions into soft vibrations and is fitted to calculated ones, so their prefactors are only typical ones. On 919 calculated states, most of them outside that fit, it misses the free energy's thermal part by 12% on average (about 13-fold in a rate at 280 °C), and by far more with bulky ligands, so it's shifted to match a like calculated state where there is one. Every site is taken to cover 0.2 nm², to match the calculated one, to ignore its neighbours and to trap each molecule that strikes it while it's empty. Desorption follows from that by detailed balance. “At once” marks a constant over kT/h, about 10¹³ s⁻¹, where this theory fails and no spread is given. A reaction's rate is how fast an unreacted site is converted for good, if that were its only reaction. A product can fall back until its by-product leaves, or until a further step uses it up, which is assumed to take a second. Only the time that a site spends unreacted is counted, so a rate can exceed that step's. A reaction with no barrier, whose product lies below the bound molecule, is taken straight from the gas, with no wait as that molecule, so its rate is an upper limit. A layer's group that leaves as a molecule counts as lost only once it's in the gas. An H atom that splits off an arriving molecule on a metal is assumed not to return. The rate includes the wait for a molecule, so it can't exceed the collisions, and methods that all reach that limit may still differ on the barrier. Tunnelling, other conformers and a weakly bound molecule's free gliding are left out, so the spread isn't the whole error. These are single steps on an ideal face, and not rates of growth.", "celsius": [250, 400, 550], "pressures_Pa": {"precursor": 10, "inhibitor": 100, "co-reactant": 100}}, "surfaces": {"Mo(110)": {"is": "bare Mo(110)", "work_function_eV": {"r²SCAN+rVV10": 4.74}}, "SiO₂": {"is": "amorphous SiO₂ with 4.1 OH per nm²", "note": "This is one patch of 1.5 nm² of one glass, whose sites differ from each other and from other patches'. It has strained small rings, and hollows about 5 Å deep.", "slab's_band_edges_from_the_vacuum_eV": {"r²SCAN+rVV10": {"highest_filled": -8.15, "lowest_empty": -1.93}, "HSE06-D3(BJ)": {"highest_filled": -9.09, "lowest_empty": -1.75}}}}, "precursor_on_the_clean_surfaces": {"Mo(110)": {"cell": "1.12 nm², 64 atoms before the gas, 3×3 k-points and 540 eV", "doubts": ["Some of these results are doubtful; see the notes after them."], "whole_molecule": {"held_by": "4 bonds between its Mo and the face's Mo, 4 bonds between its O and the face's Mo and 5 bonds between its Cl and the face's Mo", "shortest_distances_Å": {"its Mo to the face's Mo": 2.39, "its O to the face's Mo": 1.91, "its Cl to the face's Mo": 2.51}, "its_most_stretched_bond": "Mo–Cl, by 27%", "bader_charge_of_the_bound_molecule_e": -2.42, "binding_energy_eV": {"r²SCAN+rVV10": -5.06, "rev-vdW-DF2": -4.54, "optB88-vdW": -4.52, "spread": "0.54 eV (11%)"}, "vibrations": "calculated", "desorption": {"log10_prefactor_per_second_at_400_C": 17.6, "log10_rate_constant_per_second": {"r²SCAN+rVV10": [-30.1, -19.5, -12.7], "rev-vdW-DF2": [-25.1, -15.5, -9.5], "optB88-vdW": [-24.9, -15.4, -9.4], "spread": [5.2, 4.1, 3.3]}}}, "fastest_reaction_by_r²SCAN+rVV10_at_400_C": {"equation": "MoO₂Cl₂ → MoO₂Cl* + Cl*", "doubts": ["Some of these results are doubtful; see the notes after them."], "sort": "scission of its Mo–Cl bond", "bader_charge_of_the_gas's_atoms_at_its_end_e": -2.71, "reaction_energy_eV": {"r²SCAN+rVV10": -5.98, "rev-vdW-DF2": -5.35, "optB88-vdW": -5.3, "spread": "0.68 eV (11%)"}, "vibrations": "calculated", "notes_on_the_results": {"doubts": ["No barrier was found on the path to its product, so its rate is an upper limit.", "Its reaction energy is that of a lower form of the product, to which no way was calculated."]}}, "log10_rate_of_the_fastest_reaction_per_site_per_second": {"r²SCAN+rVV10": [4.2, 4.2, 4.1], "rev-vdW-DF2": [4.2, 4.2, 4.1], "optB88-vdW": [4.2, 4.2, 4.1], "spread": [0.0, 0.0, 0.0]}, "other_reactions": [{"equation": "MoO₂Cl₂ → MoOCl* + O* + Cl*, in which further bonds part too", "doubts": ["Some of these results are doubtful; see the notes after them."], "r²SCAN+rVV10": {"top_eV": -5.16, "reaction_energy_eV": -6.15}, "notes_on_the_results": {"doubts": ["Another proposed path, which might be lower, came to nothing in DFT.", "One of its bonds parts where no saddle was located, so its saddle is that of another stage.", "Bonds other than its own changed too, and the energies include that."]}}], "notes_on_the_results": {"doubts": ["The bound molecule has a bond far longer than in the gas (Mo–Cl, by 27%), so it's only loosely called whole.", "The single point of the bound molecule has a force of 0.18 eV/Å, where the run that made its structure had 0.02. That run had no spin, and the single point has moments."]}}, "SiO₂": "It isn't given here."}, "inhibitor_on_the_clean_surfaces": {"Mo(110)": {"cell": "1.12 nm², 64 atoms before the gas, 3×3 k-points and 510 eV", "doubts": ["Some of these results are doubtful; see the notes after them."], "whole_molecule": {"held_by": "1 bond between its N and the face's Mo", "shortest_distances_Å": {"its N to the face's Mo": 2.43}, "its_most_stretched_bond": "Si–N, by 5%", "bader_charge_of_the_bound_molecule_e": -0.17, "binding_energy_eV": {"r²SCAN+rVV10": -1.66, "rev-vdW-DF2": -1.4, "optB88-vdW": -1.51, "spread": "0.26 eV (16%)"}, "vibrations": "calculated", "desorption": {"log10_prefactor_per_second_at_400_C": 19.7, "log10_rate_constant_per_second": {"r²SCAN+rVV10": [4.2, 7.7, 9.9], "rev-vdW-DF2": [6.7, 9.7, 11.5], "optB88-vdW": [5.7, 8.9, 10.8], "spread": [2.5, 2.0, 1.6]}}}, "fastest_reaction_by_r²SCAN+rVV10_at_400_C": {"equation": "SiMe₂(nBu)(NMe₂) → C₈H₂₀NSi* + H*, by C–H scission", "doubts": ["Some of these results are doubtful; see the notes after them."], "sort": "scission of one of its C–H bonds", "lengths_at_its_top_Å": {"C–H, parting": 1.49}, "bader_charge_of_the_gas's_atoms_at_its_end_e": -1.16, "barrier_eV": {"r²SCAN+rVV10": 0.44, "rev-vdW-DF2": 0.42, "optB88-vdW": 0.5, "spread": "0.08 eV (18%)"}, "top_eV": {"r²SCAN+rVV10": -1.22, "rev-vdW-DF2": -0.98, "optB88-vdW": -1.0, "spread": "0.24 eV (20%)"}, "reaction_energy_eV": {"r²SCAN+rVV10": -2.62, "rev-vdW-DF2": -2.28, "optB88-vdW": -2.29, "spread": "0.34 eV (13%)"}, "vibrations": "calculated", "log10_prefactor_per_second_at_400_C": 12.6, "notes_on_the_results": {"doubts": ["By r²SCAN+rVV10 at 400 °C its H could return within a second, so its rate holds only if that H is carried off.", "On its path the molecule comes near its periodic image, so the values include that contact.", "Its reaction energy is that of a lower form of the product, to which no way was calculated."]}}, "log10_rate_of_the_fastest_reaction_per_site_per_second": {"r²SCAN+rVV10": [5.3, 5.2, 5.1], "rev-vdW-DF2": [5.3, 5.1, 4.3], "optB88-vdW": [5.3, 5.1, 4.5], "spread": [0.0, 0.1, 0.8]}, "other_reactions": [{"equation": "SiMe₂(nBu)(NMe₂) → SiMe₂(nBu)* + NMe₂*", "doubts": ["Some of these results are doubtful; see the notes after them."], "r²SCAN+rVV10": {"top_eV": -1.16, "reaction_energy_eV": -2.38}, "notes_on_the_results": {"doubts": ["At 400 °C its product mostly falls back.", "On its path the molecule comes near its periodic image, so the values include that contact.", "Its reaction energy is that of a lower form of the product, to which no way was calculated."]}}], "notes_on_the_results": {"doubts": ["The bound molecule comes within 2.4 Å of its periodic image, so its energy includes that contact."]}}, "SiO₂": {"cell": "1.45 nm², 101 atoms before the gas, 1×1 k-points and 540 eV", "whole_molecule": {"held_by": "1 hydrogen bond between its N and the face's H", "shortest_distances_Å": {"its N to the face's H": 1.46}, "its_most_stretched_bond": "Si–N, by 4%", "bader_charge_of_the_bound_molecule_e": 0.16, "binding_energy_eV": {"r²SCAN+rVV10": -1.21, "rev-vdW-DF2": -1.17, "optB88-vdW": -1.47, "HSE06-D3(BJ)": -1.28, "ωB97M-V": -1.17, "spread": "0.30 eV (25%)"}, "vibrations": "calculated", "desorption": {"log10_prefactor_per_second_at_400_C": 19.4, "log10_rate_constant_per_second": {"r²SCAN+rVV10": [8.6, 11.0, 12.5], "rev-vdW-DF2": [9.0, 11.4, 12.8], "optB88-vdW": [6.1, 9.1, 10.9], "HSE06-D3(BJ)": [7.9, 10.5, 12.1], "ωB97M-V": [9.0, 11.3, 12.8], "spread": [2.9, 2.3, 1.9]}}}, "fastest_reaction_by_r²SCAN+rVV10_at_400_C": {"equation": "O–H* + SiMe₂(nBu)(NMe₂) → O–SiMe₂(nBu)* + HNMe₂", "sort": "exchange of its NMe₂ with the face's O–H", "lengths_at_its_top_Å": {"O–H, parting": 1.63, "H–N, forming": 1.02, "Si–O, forming": 1.86}, "barrier_eV": {"r²SCAN+rVV10": 0.55, "rev-vdW-DF2": 0.6, "optB88-vdW": 0.61, "HSE06-D3(BJ)": 0.63, "ωB97M-V": 0.49, "spread": "0.14 eV (25%)"}, "top_eV": {"r²SCAN+rVV10": -0.66, "rev-vdW-DF2": -0.57, "optB88-vdW": -0.87, "HSE06-D3(BJ)": -0.65, "ωB97M-V": -0.68, "spread": "0.30 eV (45%)"}, "reaction_energy_with_the_by_product_in_the_gas_eV": {"r²SCAN+rVV10": -1.2, "rev-vdW-DF2": -1.11, "optB88-vdW": -1.33, "HSE06-D3(BJ)": -1.29, "ωB97M-V": -1.23, "spread": "0.22 eV (18%)"}, "desorption_barrier_of_the_by_product_eV": {"r²SCAN+rVV10": 0.33, "rev-vdW-DF2": 0.29, "optB88-vdW": 0.4, "HSE06-D3(BJ)": 0.33, "ωB97M-V": 0.34, "spread": "0.11 eV (33%)"}, "vibrations": "calculated", "log10_prefactor_per_second_at_400_C": 11.8}, "log10_rate_of_the_fastest_reaction_per_site_per_second": {"r²SCAN+rVV10": [2.2, 1.1, 0.4], "rev-vdW-DF2": [1.3, 0.4, -0.1], "optB88-vdW": [4.1, 2.7, 1.7], "HSE06-D3(BJ)": [1.1, 0.4], "ωB97M-V": [2.4, 1.3, 0.6]}, "other_reactions": [{"equation": "SiMe₂(nBu)(NMe₂) → SiC₈H₂₁N(H)*, with what it took from the face in brackets", "doubts": ["Some of these results are doubtful; see the notes after them."], "r²SCAN+rVV10": {"top_eV": -0.83, "reaction_energy_eV": -1.52}, "notes_on_the_results": {"doubts": ["At 400 °C its product mostly falls back.", "Its saddle is very loose, or another motion's."]}}]}}, "inhibitor_layers": {"Mo(110)": {"form": "a layer of SiC₈H₂₀N from SiMe₂(nBu)(NMe₂), held by C–Mo and N–Mo bonds (SiMe₂(nBu)(NMe₂) → SiC₈H₂₀N* + ½ H₂)", "doubts": ["Some of these results are doubtful; see the notes after them."], "molecules_in_the_cell": 3, "molecules_per_nm2": 2.0, "height_Å": 6.8, "bonds_to_the_face": {"C–Mo": {"for_each_molecule": 2.3, "mean_Å": 2.37}, "N–Mo": {"for_each_molecule": 1.0, "mean_Å": 2.41}}, "share_of_the_face_hidden_from_above": 0.95, "widest_opening_from_above_Å": 1.3, "widest_opening_with_one_missing_Å": 3.0, "energy_of_adding_the_first_eV": {"r²SCAN+rVV10": -1.95, "rev-vdW-DF2": -1.73, "optB88-vdW": -1.74, "spread": "0.22 eV (11%)"}, "loss_by_heat": {"equation": "C₈H₂₀NSi* → CH₂* + C₇H₁₈NSi*", "doubts": ["Only the scission of one of each molecule's Si–C bonds was searched. Its other bonds may part far sooner.", "Some of these results are doubtful; see the notes after them."], "top_eV": {"r²SCAN+rVV10": 0.26, "rev-vdW-DF2": 0.26, "optB88-vdW": 0.36, "spread": "0.10 eV (38%)"}, "reaction_energy_eV": {"r²SCAN+rVV10": -0.3, "rev-vdW-DF2": -0.22, "optB88-vdW": -0.12, "spread": "0.18 eV (60%)"}, "vibrations": "estimated", "log10_rate_of_crossing_its_top_per_molecule_per_second": {"r²SCAN+rVV10": [10.5, 11.2, 11.6], "rev-vdW-DF2": [10.5, 11.2, 11.6], "optB88-vdW": [9.5, 10.4, 11.0], "spread": [1.0, 0.8, 0.6]}, "notes_on_the_results": {"doubts": ["By r²SCAN+rVV10 at 400 °C its product mostly falls back, so its rate of crossing is an upper limit on its decomposing by this path.", "Its top has no imaginary vibration among the atoms that were moved, so it's very flat, or needs more of the face to move.", "In C₈H₂₀NSi* → CH₂* + C₇H₁₈NSi* nothing was followed to the gas. Its products lie where the path ended, which may be far above their lowest places. So the molecule may decompose nearly as fast as it crosses that top."]}}, "notes_on_the_results": {"doubts": ["The program warned of the cell with 4 molecules (density in vacuum)."]}}, "SiO₂": {"form": "a layer of SiC₆H₁₅ from SiMe₂(nBu)(NMe₂), held by Si–O bonds, in place of some of the face's H (SiMe₂(nBu)(NMe₂) + H* → SiC₆H₁₅* + C₂H₇N)", "molecules_in_the_cell": 3, "molecules_per_nm2": 2.1, "height_Å": 4.3, "bonds_to_the_face": {"Si–O": {"for_each_molecule": 1.0, "mean_Å": 1.68}}, "share_of_the_face_hidden_from_above": 0.86, "widest_opening_from_above_Å": 1.8, "widest_opening_with_one_missing_Å": 5.6, "face's_protons_left_in_the_cell": {"O–H": 3}, "energy_of_adding_the_first_eV": {"r²SCAN+rVV10": -1.31, "rev-vdW-DF2": -1.19, "optB88-vdW": -1.46, "HSE06-D3(BJ)": -1.39, "ωB97M-V": -1.35, "spread": "0.27 eV (21%)"}, "loss_by_heat": {"equation": "C₆H₁₅OSi* + H* → C₆H₁₆OSi", "doubts": ["Some of these results are doubtful; see the notes after them."], "top_eV": {"r²SCAN+rVV10": 2.04, "rev-vdW-DF2": 1.84, "optB88-vdW": 1.91, "HSE06-D3(BJ)": 1.98, "ωB97M-V": 2.04, "spread": "0.20 eV (10%)"}, "reaction_energy_with_the_by_product_in_the_gas_eV": {"r²SCAN+rVV10": 2.97, "rev-vdW-DF2": 2.71, "optB88-vdW": 3.21, "HSE06-D3(BJ)": 3.0, "ωB97M-V": 3.1, "spread": "0.50 eV (17%)"}, "vibrations": "calculated and estimated", "log10_rate_per_molecule_per_second": {"r²SCAN+rVV10": [-7.8, -2.3, 0.7], "rev-vdW-DF2": [-5.3, -0.7, 2.0], "optB88-vdW": [-10.1, -3.5, 0.6], "HSE06-D3(BJ)": [-8.1, -2.1, 1.0], "ωB97M-V": [-9.0, -2.8, 0.7], "spread": [4.8, 2.8, 1.4]}, "notes_on_the_results": {"doubts": ["A stretch of its way has no located saddle, and a higher one may lie there.", "Its top has no imaginary vibration among the atoms that were moved, so it's very flat, or needs more of the face to move.", "One of its bonds parts where no saddle was located, so its saddle is that of another stage."]}}, "loss_by_H₂": {"equation": "C₆H₁₅Si* + H₂ → C₆H₁₆Si + H*", "top_eV": {"r²SCAN+rVV10": 2.49, "rev-vdW-DF2": 2.4, "optB88-vdW": 2.44, "HSE06-D3(BJ)": 2.49, "ωB97M-V": 2.62, "spread": "0.22 eV (9%)"}, "reaction_energy_with_the_by_product_in_the_gas_eV": {"r²SCAN+rVV10": 1.74, "rev-vdW-DF2": 1.66, "optB88-vdW": 2.01, "HSE06-D3(BJ)": 1.72, "ωB97M-V": 1.81, "spread": "0.35 eV (20%)"}, "vibrations": "calculated", "log10_rate_per_molecule_per_second": {"r²SCAN+rVV10": [-21.5, -16.0, -12.5], "rev-vdW-DF2": [-20.6, -15.3, -11.9], "optB88-vdW": [-21.0, -15.6, -12.2], "HSE06-D3(BJ)": [-21.5, -16.0, -12.5], "ωB97M-V": [-22.7, -16.9, -13.2], "spread": [2.1, 1.6, 1.3]}}}}, "precursor_on_a_full_layer": {"Mo(110)": {"note": "These take the layer as given, though r²SCAN+rVV10 doesn't show it to stay at 250 or 400 or 550 °C.", "cell": "1.54 nm², with 178 atoms in the slab and its layer, 2×2 k-points and a cutoff of 540 eV", "doubts": ["Some of these results are doubtful; see the notes after them."], "not_searched": ["No further reaction was searched, since in the learned potential the precursor reacts freely with the face itself."], "whole_molecule": {"held_by": "the charge that it has traded with the surface, with no bond or hydrogen bond, going by distances", "shortest_distances_Å": {"its Mo to an inhibitor's H": 2.92}, "height_of_its_Mo_above_the_undisturbed_layer's_highest_heavy_atom_Å": -0.8, "bader_charge_of_the_bound_molecule_e": -0.7, "binding_energy_eV": {"r²SCAN+rVV10": -1.21, "rev-vdW-DF2": -0.98, "optB88-vdW": -1.21, "spread": "0.23 eV (19%)"}, "vibrations": "estimated", "desorption": {"log10_prefactor_per_second_at_400_C": 16.4, "log10_rate_constant_per_second": {"r²SCAN+rVV10": [6.1, 8.4, 9.9], "rev-vdW-DF2": [8.3, 10.2, 11.3], "optB88-vdW": [6.2, 8.5, 9.9], "spread": [2.2, 1.8, 1.4]}}}, "fastest_reaction_by_r²SCAN+rVV10_at_400_C": {"equation": "MoO₂Cl₂ → MoO₂Cl* + Cl*", "doubts": ["Some of these results are doubtful; see the notes after them."], "sort": "scission of its Mo–Cl bond", "reaction_energy_eV": {"r²SCAN+rVV10": -4.34, "rev-vdW-DF2": -3.82, "optB88-vdW": -3.88, "spread": "0.52 eV (12%)"}, "vibrations": "from the clean face and estimated", "notes_on_the_results": {"doubts": ["No barrier was found on the path to its product, so its rate is an upper limit.", "That nothing hinders its way from the gas is the learned potential's finding alone.", "The search moved inhibitors by up to 3.2 Å across the face, and the energies include that. No barrier to those moves was calculated, so the layer may block more than this shows."]}}, "log10_rate_of_the_fastest_reaction_per_site_per_second": {"r²SCAN+rVV10": [4.2, 4.2, 4.1], "rev-vdW-DF2": [4.2, 4.2, 4.1], "optB88-vdW": [4.2, 4.2, 4.1], "spread": [0.0, 0.0, 0.0]}, "notes_on_the_results": {"doubts": ["The bound precursor is partly or wholly an ion, with no bond to the face or the layer. Such ions repel, so this binding holds only for about one to a cell, and doesn't show that they would fill the sites. No hybrid checked that transfer of charge, which semilocal functionals tend to overstate."]}}, "SiO₂": {"note": "These take the layer as given, though r²SCAN+rVV10 doesn't show it to stay at 550 °C.", "cell": "1.45 nm², with 164 atoms in the slab and its layer, 1×1 k-points and a cutoff of 540 eV", "whole_molecule": {"held_by": "no bond or hydrogen bond, going by distances", "shortest_distances_Å": {"its Mo to the face's O": 3.37}, "height_of_its_Mo_above_the_undisturbed_layer's_highest_heavy_atom_Å": -1.6, "bader_charge_of_the_bound_molecule_e": -0.01, "binding_energy_eV": {"r²SCAN+rVV10": -0.53, "rev-vdW-DF2": -0.46, "optB88-vdW": -0.68, "HSE06-D3(BJ)": -0.68, "ωB97M-V": -0.57, "spread": "0.22 eV (42%)"}, "vibrations": "estimated", "desorption": {"log10_rate_constant_per_second": {"r²SCAN+rVV10": [12.6, "at once", "at once"], "rev-vdW-DF2": ["at once", "at once", "at once"], "optB88-vdW": [11.3, 12.5, 13.2], "HSE06-D3(BJ)": [11.2, 12.4, 13.1], "ωB97M-V": [12.3, "at once", "at once"]}}}, "fastest_reaction_by_r²SCAN+rVV10_at_400_C": {"equation": "O–H* + MoO₂Cl₂ → O–MoO₂Cl* + HCl", "sort": "exchange of its Cl with the face's O–H", "lengths_at_its_top_Å": {"O–H, parting": 1.41, "H–Cl, forming": 1.41, "Mo–O, forming": 2.01}, "barrier_eV": {"r²SCAN+rVV10": 0.97, "rev-vdW-DF2": 1.02, "optB88-vdW": 1.03, "HSE06-D3(BJ)": 1.05, "ωB97M-V": 1.03, "spread": "0.08 eV (8%)"}, "top_eV": {"r²SCAN+rVV10": 0.44, "rev-vdW-DF2": 0.56, "optB88-vdW": 0.36, "HSE06-D3(BJ)": 0.37, "ωB97M-V": 0.47, "spread": "0.20 eV (45%)"}, "reaction_energy_with_the_by_product_in_the_gas_eV": {"r²SCAN+rVV10": 0.11, "rev-vdW-DF2": 0.14, "optB88-vdW": -0.02, "HSE06-D3(BJ)": -0.08, "ωB97M-V": 0.02, "spread": "0.22 eV (200%)"}, "desorption_barrier_of_the_by_product_eV": "The products lie under 0.1 eV higher apart than where the path ended, which may be a strained state.", "vibrations": "calculated and estimated", "log10_prefactor_per_second_at_400_C": 12.3}, "log10_rate_of_the_fastest_reaction_per_site_per_second": {"r²SCAN+rVV10": [-4.3, -3.4, -2.8], "rev-vdW-DF2": [-5.5, -4.3, -3.5], "optB88-vdW": [-3.5, -2.8, -2.3], "HSE06-D3(BJ)": [-3.6, -2.9, -2.4], "ωB97M-V": [-4.6, -3.6, -3.0], "spread": [2.0, 1.5, 1.2]}, "other_reactions": [{"equation": "O–[C₆H₁₅Si]* + MoO₂Cl₂ → O–MoOCl₂(O[C₆H₁₅Si])*, where the inhibitor's group is in square brackets", "r²SCAN+rVV10": {"top_eV": 1.34, "reaction_energy_eV": -0.48}}]}}, "precursor_on_a_layer_with_one_molecule_missing": {"Mo(110)": {"note": "These take the layer as given, though r²SCAN+rVV10 doesn't show it to stay at 250 or 400 or 550 °C.", "cell": "1.54 nm², with 148 atoms in the slab and its layer, 2×2 k-points and a cutoff of 540 eV", "doubts": ["Some of these results are doubtful; see the notes after them."], "not_searched": ["No further reaction was searched, since in the learned potential the precursor reacts freely with the face itself."], "whole_molecule": {"held_by": "bonding of its Mo to the face's Mo, bonding of its O to the face's Mo and bonding of its Cl to the face's Mo", "shortest_distances_Å": {"its Mo to the face's Mo": 2.45}, "height_of_its_Mo_above_the_undisturbed_layer's_highest_heavy_atom_Å": -2.8, "bader_charge_of_the_bound_molecule_e": -2.39, "binding_energy_eV": {"r²SCAN+rVV10": -5.33, "rev-vdW-DF2": -4.77, "optB88-vdW": -4.84, "spread": "0.56 eV (11%)"}, "vibrations": "estimated", "desorption": {"log10_prefactor_per_second_at_400_C": 18.2, "log10_rate_constant_per_second": {"r²SCAN+rVV10": [-32.1, -20.9, -13.8], "rev-vdW-DF2": [-26.7, -16.7, -10.3], "optB88-vdW": [-27.4, -17.2, -10.8], "spread": [5.4, 4.2, 3.5]}}}, "fastest_reaction_by_r²SCAN+rVV10_at_400_C": {"equation": "MoO₂Cl₂ → MoO₂Cl* + Cl*", "doubts": ["Some of these results are doubtful; see the notes after them."], "sort": "scission of its Mo–Cl bond", "reaction_energy_eV": {"r²SCAN+rVV10": -5.72, "rev-vdW-DF2": -5.16, "optB88-vdW": -5.21, "spread": "0.56 eV (10%)"}, "vibrations": "from the clean face and estimated", "notes_on_the_results": {"doubts": ["No barrier was found on the path to its product, so its rate is an upper limit.", "That nothing hinders its way from the gas is the learned potential's finding alone.", "Its product is a lower form that another search met, perhaps at another place, and no path to that form was searched."]}}, "log10_rate_of_the_fastest_reaction_per_site_per_second": {"r²SCAN+rVV10": [4.2, 4.2, 4.1], "rev-vdW-DF2": [4.2, 4.2, 4.1], "optB88-vdW": [4.2, 4.2, 4.1], "spread": [0.0, 0.0, 0.0]}, "other_reactions": [{"equation": "MoO₂Cl₂ → its products* (Mo–Cl parted)", "doubts": ["Some of these results are doubtful; see the notes after them."], "r²SCAN+rVV10": {"reaction_energy_eV": -5.72}, "notes_on_the_results": {"doubts": ["No barrier was found.", "That nothing hinders its way from the gas is the learned potential's finding alone."]}}], "notes_on_the_results": {"doubts": ["The search took the layer to a lower form. Relaxed alone in r²SCAN+rVV10, it lies 0.07 eV lower for the bound precursor, and that energy counts from it. No barrier to the layer's change was calculated."]}}, "SiO₂": {"note": "These take the layer as given, though r²SCAN+rVV10 doesn't show it to stay at 550 °C.", "cell": "1.45 nm², with 143 atoms in the slab and its layer, 1×1 k-points and a cutoff of 540 eV", "whole_molecule": {"held_by": "hydrogen bonding of its O to the face's H", "shortest_distances_Å": {"its O to the face's H": 1.89}, "height_of_its_Mo_above_the_undisturbed_layer's_highest_heavy_atom_Å": -2.8, "bader_charge_of_the_bound_molecule_e": -0.02, "binding_energy_eV": {"r²SCAN+rVV10": -0.69, "rev-vdW-DF2": -0.53, "optB88-vdW": -0.74, "HSE06-D3(BJ)": -0.79, "ωB97M-V": -0.67, "spread": "0.26 eV (38%)"}, "vibrations": "estimated", "desorption": {"log10_prefactor_per_second_at_400_C": 16.4, "log10_rate_constant_per_second": {"r²SCAN+rVV10": [11.2, 12.4, 13.1], "rev-vdW-DF2": [12.6, "at once", "at once"], "optB88-vdW": [10.6, 12.0, 12.8], "HSE06-D3(BJ)": [10.2, 11.6, 12.5], "ωB97M-V": [11.3, 12.5, 13.2], "spread": [2.4, null, null]}}}, "fastest_reaction_by_r²SCAN+rVV10_at_400_C": {"equation": "O–H* + MoO₂Cl₂ → O–MoO₂Cl* + HCl", "sort": "exchange of its Cl with the face's O–H", "lengths_at_its_top_Å": {"O–H, parting": 1.38, "H–Cl, forming": 1.42, "Mo–O, forming": 2.0}, "barrier_eV": {"r²SCAN+rVV10": 0.73, "rev-vdW-DF2": 0.72, "optB88-vdW": 0.74, "HSE06-D3(BJ)": 0.8, "ωB97M-V": 0.82, "spread": "0.10 eV (14%)"}, "top_eV": {"r²SCAN+rVV10": 0.04, "rev-vdW-DF2": 0.19, "optB88-vdW": 0.0, "HSE06-D3(BJ)": 0.01, "ωB97M-V": 0.15, "spread": "0.19 eV"}, "reaction_energy_with_the_by_product_in_the_gas_eV": {"r²SCAN+rVV10": 0.01, "rev-vdW-DF2": 0.03, "optB88-vdW": -0.1, "HSE06-D3(BJ)": -0.15, "ωB97M-V": -0.05, "spread": "0.18 eV"}, "desorption_barrier_of_the_by_product_eV": {"r²SCAN+rVV10": 0.43, "rev-vdW-DF2": 0.34, "optB88-vdW": 0.44, "HSE06-D3(BJ)": 0.39, "ωB97M-V": 0.41, "spread": "0.10 eV (23%)"}, "vibrations": "calculated and estimated", "log10_prefactor_per_second_at_400_C": 11.8}, "log10_rate_of_the_fastest_reaction_per_site_per_second": {"r²SCAN+rVV10": [-0.9, -0.9, -0.9], "rev-vdW-DF2": [-2.3, -2.0, -1.7], "optB88-vdW": [-0.5, -0.6, -0.6], "HSE06-D3(BJ)": [-0.6, -0.7, -0.7], "ωB97M-V": [-1.9, -1.7, -1.5], "spread": [1.8, 1.4, 1.1]}, "other_reactions": [{"equation": "O–[C₆H₁₅Si]* + MoO₂Cl₂ → O–MoOCl₂(O[C₆H₁₅Si])*, where the inhibitor's group is in square brackets", "doubts": ["Some of these results are doubtful; see the notes after them."], "r²SCAN+rVV10": {"top_eV": 0.83, "reaction_energy_eV": -0.54}, "notes_on_the_results": {"doubts": ["At 400 °C its product mostly falls back.", "Its saddle wasn't followed down to the reactants and the products."]}}]}}, "comparison": {"about": "These are calculated steps on ideal slabs, and no forecast of whether or where a film grows, even where the methods agree. A rule that we built on such steps called 22 of 50 published cases of selective deposition rightly (44%), where always saying “no selectivity” gets 25. What follows comes from the same states as the rates above. The precursor's uptake is how often an empty site gains it for at least a second. Where the bound molecule stays that long, every collision is assumed to count, less any that a calculated saddle before that state turns back. Otherwise it's the collisions times the chance of its likeliest reaction that leaves its central atom there. It has a range where a product can fall back or carry that atom off, or where the whole molecule, if it ignored its neighbours, would fill most sites but leaves within a second, as the further step that uses that state up takes a second or no time. Where r²SCAN+rVV10 has a by-product leave within that second, its calculated exit is the further step, and gives no range. By our own criterion the inhibitor stays where a lone molecule takes the layer's form within 100 s at 100 Pa, and then can't return to the gas within a second. A form that loses an H to a metal, or an acidic one to a bare metallic nitride's N or a metal's adsorbed O (whose hop to the metal is assumed), stays instead unless it's over 0.2 eV uphill in free energy, with that H adsorbed or gone as H₂ at 0.1 Pa, and always where we lack the H's energy. The layer is then taken to be complete, unless heat removes one of its molecules, or takes one over the top of a scission on a metal (other than a β hydrogen's), within a second, which may only thin it, and the precursor then has no rate. Nor has it where a form that wouldn't last crosses such a top, or loses one of two fragments other than H, sooner than it returns to the gas. Otherwise, where no form stays the surface is taken to be clean, though a few molecules may still break there, and where only another form does, whose layer wasn't calculated, the precursor has no rate. A layer is full by our own cut-off on what a further molecule gains, and a missing molecule's site is as it was before the inhibitor came. Further bonds, cross-links and reactions of a molecule's leftover ligands are left out, and only a few sorts of loss were searched. A form that has given off a by-product is assumed not to return, though on a hydroxylated oxide it might, by taking a neighbouring OH's proton.", "the_inhibitor's_fate": {"Mo(110)": {"note": "These leave out a possible way of decomposing, which wasn't searched.", "r²SCAN+rVV10": ["thins or decomposes", "thins or decomposes", "thins or decomposes"], "rev-vdW-DF2": ["thins or decomposes", "thins or decomposes", "thins or decomposes"], "optB88-vdW": ["thins or decomposes", "thins or decomposes", "thins or decomposes"]}, "SiO₂": {"r²SCAN+rVV10": ["stays", "stays", "thins or decomposes"], "rev-vdW-DF2": ["stays", "stays", "thins or decomposes"], "optB88-vdW": ["stays", "stays", "thins or decomposes"], "HSE06-D3(BJ)": ["stays", "stays", "thins or decomposes"], "ωB97M-V": ["stays", "stays", "thins or decomposes"]}}, "at_400_C": {"the inhibitor": "By r²SCAN+rVV10, on Mo(110) the inhibitor thins or decomposes, and on SiO₂ it stays. On Mo(110) the layer's form lasts only if the H that it loses is carried off. On Mo(110) heat breaks up a better-held molecule of the layer in very roughly 10^-11 s (C₈H₂₀NSi* → CH₂* + C₇H₁₈NSi*, -0.3 eV), though its fragments may rejoin. What that leaves can differ from the calculated gap. On SiO₂ heat removes a better-held molecule of the layer in very roughly 10^2 s (C₆H₁₅OSi* + H* → C₆H₁₆OSi, +3.0 eV). What that leaves can differ from the calculated gap. On SiO₂ one more molecule would still lower the free energy, by about 0.8 eV, so a real layer may be denser, and may block better."}}, "run_times": {"about": "Measured hours of all the calculations that this pair draws on, most of which other records share. A card is a GPU.", "programs": ["dft", "dft", "PET-MAD-S 1.6.0", "dft-python", "simple-dftd3 1.7"], "r²SCAN+rVV10": {"core_hours": 2099.53}, "rev-vdW-DF2": {"core_hours": 190.84}, "optB88-vdW": {"core_hours": 163.71}, "HSE06-D3(BJ)": {"core_hours": 68.1, "card_hours": 0.03}, "ωB97M-V": {"core_hours": 205.54, "card_hours": 0.06}, "searches, and other runs": {"core_hours": 521.12, "card_hours": 0.18}}}